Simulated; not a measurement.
{"formula": "YBiO4", "space_group": "P2/c", "property": "point defect", "of": {"defect": "N on O's site", "site": ["O", "4g", 0.2529, 0.4508, 0.9779]}, "method": {"name": "r²SCAN supercell at one k-point, searched from several starting structures in PBEsol, corrected for its size, and set against HSE06's band edges", "program": "VASP 6.6.1, with our DFT code for the band edges and the permittivity, and pydefect 0.10.1 for the correction", "known_error": "Twenty-four acceptors' levels were 0.26 eV from measured ones on average, and mostly too deep; formation energies were 0.5 eV off for Schottky and Frenkel pairs, nearly all in halides, and a like calculation of neutral oxygen vacancies was 0.8 eV off."}, "notes": ["The remaining notes are on the crystal's structure and ground state.", "The gap in r²SCAN is typically 20 to 30% too narrow, by our tests."], "caution": "Some of these results are doubtful; see the notes after them.", "structure": {"cell": {"a": 5.251, "b": 5.509, "c": 5.469, "beta": 94.39}, "sites": [["Y", "2e", 0, 0.2341, 0.25], ["Bi", "2f", 0.5, 0.7147, 0.25], ["O", "4g", 0.2442, 0.0593, 0.5709], ["O", "4g", 0.2529, 0.4508, 0.9779]], "relaxed_in": "r²SCAN", "starting_structure": "a calculated one, made by putting other elements into a structure from the Materials Project or the Crystallography Open Database and relaxing it with the learned potential PET-OMat"}, "values": {"host_band_gap_eV": 2.16, "stable_charges": [3, 2, 1, -1], "further_charges_may_be_stable": true, "transition_levels": [{"charges": "+3/+2", "above_valence_band_eV": 1.47, "below_conduction_band_eV": 0.69}, {"charges": "+2/+1", "above_valence_band_eV": 1.48, "below_conduction_band_eV": 0.68}, {"charges": "+1/-1", "above_valence_band_eV": 1.95, "below_conduction_band_eV": 0.21}], "formation_energy_with_fermi_level_at_valence_band_top_eV": {"+3": 0.1, "+2": 1.57, "+1": 3.06, "0": 5.09, "-1": 6.95}, "formation_energy_with_fermi_level_in_mid_gap_eV": null, "growth_for_these_energies": {"chemical_potentials_from_elements_at_0_K_eV": {"N": -1.31, "O": -0.13}, "in_equilibrium_with": ["solid Y₃BiO₇ (structure by analogy)", "solid Bi₄O₇ from the Materials Project", "solid Bi₅O₇(NO₃) from the Materials Project"]}, "unpaired_electrons": {"+3": 0, "+2": 1, "+1": 0, "-1": 0}, "capture_of_a_carrier": {"charge_before": -1, "captures": "hole", "zero_phonon_line_eV": 1.86, "relaxation_energy_eV": 0.47, "mean_phonon_energy_meV": 43, "huang_rhys_factor": 10.8, "classical_barrier_to_nonradiative_capture_eV": 1.05, "emission_peak_if_radiative_eV": 1.4, "emission_width_at_300_K_eV": 0.4}}, "ground_state": {"method": "r²SCAN", "program": "our DFT code", "energy_above_hull_meV_per_atom": 0, "magnetic_order": "none"}, "notes_on_the_results": {"notes": ["Charges from +3 to −1 were calculated, in a supercell of 72 atoms whose images lie 9.6 Å apart. There, at one mean-value k-point, away from Γ, VASP relaxed 20 defect structures with PBEsol, and then, with r²SCAN, the best at each charge that the defect held. A relaxation stops, often at its first step in the second functional, once it is predicted to gain under 4 meV more in the first or 8 meV in the second, and that gain is counted. One that runs out of steps may have up to 50 meV left. The size correction (after Kumagai and Oba) uses a static permittivity of 18 to 32 by axis. Of two sites it is on the one that is lowest at a charge of −1, by 0.32 eV in PBEsol. Its other charges were started only there, and on another site its levels may differ.", "Aligned by the mean electrostatic potential, HSE06's valence-band top lies 0.81 eV below r²SCAN's, and its conduction-band bottom 0.22 eV above r²SCAN's, whose gap is 1.12 eV with the supercell's settings. These values leave out spin–orbit coupling, which widens the ground state's gap by 0.03 eV. Unless it is said below, a deep level stays put while those edges move, so its depth changes by that edge's shift.", "The level (+1/−1) takes more than one electron at once, but there the charge 0 lies 0.08 eV higher, so near that a negative U isn't shown.", "At a charge of −1, it has 2 O at 1.30 to 1.33 Å, where O had 2 Bi at 2.08 to 2.39 Å and 2 Y at 2.39 to 2.47 Å (of which 2 Y are now 2.77 to 3.39 Å away and 2 Bi are now 2.33 to 4.24 Å away), and lies 1.7 Å off the site, and one O atom has moved 0.7 Å off its site. At a charge of +1, it has 2 O at 1.30 to 1.33 Å, where O had 2 Bi at 2.08 to 2.39 Å and 2 Y at 2.39 to 2.47 Å (of which 2 Y are now 2.69 to 3.47 Å away and 2 Bi are now 2.32 to 4.21 Å away), and lies 1.7 Å off the site, and one O atom has moved 0.8 Å off its site. At a charge of +2, with one unpaired electron and 58% of the atoms' spin on three O and one Bi, it has 2 O at 1.30 to 1.34 Å, where O had 2 Bi at 2.08 to 2.39 Å and 2 Y at 2.39 to 2.47 Å (of which 2 Y are now 2.68 to 3.51 Å away and 2 Bi are now 2.31 to 4.20 Å away), and lies 1.7 Å off the site, and one O atom has moved 0.7 Å off its site. At a charge of +3, it has 2 O at 1.30 to 1.35 Å, where O had 2 Bi at 2.08 to 2.39 Å and 2 Y at 2.39 to 2.47 Å (of which 2 Y are now 2.67 to 3.58 Å away and 2 Bi are now 2.28 to 4.17 Å away), and lies 1.7 Å off the site, and one O atom has moved 0.8 Å off its site.", "By these energies the crystal can't form from O₂ at 1000 K and 1 bar (−1.10 eV for O), so the growth that needs the least of that gas is taken, whether or not it is the best.", "At a charge of −1 the defect can capture a hole from the valence-band top, which frees 1.86 eV. The atoms then move, by 2.3 amu^½ Å in mass-weighted distance, and give 0.47 eV to phonons, so the emission peaks at 1.40 eV. Of that relaxation, 0.18 eV is the correction for the cell's size, mostly for the ions' polarisation beyond it. The motion and its forces are only those within the cell. By the forces that set off that motion, the phonons' mean energy is 43 meV, and so the Huang–Rhys factor is 11. That makes the band 0.33 eV wide at half its height in the cold, and 0.40 eV at 300 K. The two states' parabolas cross 1.0 eV up, which is the classical barrier to capture without light. Any error in HSE06's gap passes into these energies. This capture is at the level (0/−1), 1.86 eV above the valence-band top and 0.30 eV below the conduction-band bottom. That isn't among the levels above, since the state at a charge of 0 misses being stable by 0.08 eV where it comes nearest. In that state, with one unpaired electron and 68% of the atoms' spin on four O and one Bi, it has 2 O at 1.30 to 1.33 Å, where O had 2 Bi at 2.08 to 2.39 Å and 2 Y at 2.39 to 2.47 Å (of which 2 Y are now 2.72 to 3.43 Å away and 2 Bi are now 2.32 to 4.23 Å away), and lies 1.7 Å off the site, and one O atom has moved 0.7 Å off its site. Stiff modes rule the phonons' mean energy, so the Huang–Rhys factor is a lower bound. The hole is taken from its band's edge, though by this method it first traps itself in this crystal, by 0.31 eV, which would lower the zero-phonon line by as much. In our tests in GaN, this method's emission peaks were 0.15 to 0.9 eV too low.", "These numbers aren't settled, and are only for information. In mid-gap the formation energy came out at 3.34 eV.", "The charge +2 is stable by only 0.01 eV, which is within this method's error, so it may not be stable at all. No charge more positive than +3 was calculated, though it may reach one, so a level may be missing, and the formation energy too high. Only the nearest neighbours are listed, so longer bonds may be left out."]}, "run_times": {"this_property": ["Our DFT code, r²SCAN single point (12 atoms, 60 k-points): 5 s on 4 vCPUs (Intel Xeon 6975P-C).", "Our DFT code, HSE06 single point with band energies (12 atoms, 90 k-points, bands at 1 k-point): 70 s on 16 vCPUs (AMD EPYC).", "Our DFT code, r²SCAN single point with band energies (12 atoms, 126 k-points, bands at 4 k-points): 10 s on 4 vCPUs (AMD EPYC).", "Our DFT code, r²SCAN DFPT Γ-point phonons, permittivity and Born charges with their ground state (12 atoms, 150 k-points, further k-points of its own for the field's response): 2.1 min on 16 vCPUs (AMD EPYC).", "pydefect, finite-size charge corrections, 28 runs: 2 to 4 s each on 4 vCPUs, summing to 85 s.", "Its runs, timed or not, include those on the perfect crystal, and any on an element, but not those behind its hull of competing phases."]}}